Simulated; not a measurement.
{"property": "capture of carriers at a defect's level", "host": "β-Ga₂O₃", "formula": "Ga2O3", "space_group": "C2/m", "defect": "an interstitial C", "symbol": "C_i", "level": "(+3/+2)", "method": "Every value is calculated by DFT, and not measured, in our plane-wave PAW DFT code. Each is under its method's name: the screened hybrid HSE06; DD-r²SCAN, which is r²SCAN with a share of 1/ε∞ = 0.265 of unscreened exact exchange; the middle-range hybrid HISS; or plain r²SCAN, whose gap is too narrow. The cell has 170 sites, on r²SCAN's lattice, with one mean-value k-point and smooth cutoffs centred on 510 eV (HSE06 and HISS) and 540 eV (DD-r²SCAN and r²SCAN). Each charge's start came from a search of many sites, shapes and spins in r²SCAN and HSE06. HSE06 relaxed those starts. To find two states that a downhill path joins, one charge's structure is then given the other charge and relaxed. Each method relaxed both states at those spins, and followed each along the line through the minima, with closed shells kept unpolarised. Lower electronic states were searched for at both minima's structures, and not at the other points. The points take a looser SCF tolerance than the default, which moved a test's energy by under 0.2 meV. Where the carrier leaves its orbital on the defect, the difference of the two curves is extended as a straight line. Levels have Kumagai and Oba's correction (Phys. Rev. B 89, 195205), and count from that method's own band edges. The ions beyond the cell are added, as a second vibration that a point charge displaces, to the relaxation energies, Huang–Rhys factors, light, barriers and cross-sections. Cross-sections follow Alkauskas, Yan and Van de Walle (Phys. Rev. B 90, 075202), on each method's anharmonic curves. All take HSE06's electron–phonon coupling with the bands within 26 meV of the edge, uncorrected for the cell's charge, and a point charge's Sommerfeld factor at HSE06's harmonic mean mass. That analysis is by our own code. There is no spin–orbit coupling, dispersion term, vibrational entropy or narrowing of the gap by vibrations.", "lab_check": {"result": "This kind missed most of the marks that were set before it was compared with measurements. Only its levels passed. The figures are HSE06's, mostly for Si, Ge and GaN, and no gate oxide or silicon nitride was checked.", "levels": "Passed in HSE06 and DD-r²SCAN, and missed in the other two. 55 of 57 were found, and missed by 0.13 eV on average (10% of the gap), and by up to 0.67. DD-r²SCAN's missed by 0.13, HISS's by 0.18 and r²SCAN's by 0.28. Differences within a host missed by 0.14 eV, which is 90% of their mean size, though those over 0.2 eV had the right sign in 93% of pairs. The only three in oxides (Ga₂O₃ and ZnO) were all about 0.4 eV too shallow (34 to 71% of their depth). HSE06's gaps of GaN and AlN are 8% too narrow, and the other hybrids' 5 to 16% too wide. Oxides' gaps may be further off.", "relaxation_energies": "Missed. 20 were too large by 0.17 eV on average (53% of the measured mean), as an offset and not a factor, and the other hybrids' were larger still. In GaN about 0.07 eV of that comes from how the measured ones are defined. Changes within a host were good to 28%, and those over 0.1 eV had the right sign in 96% of pairs. Ten phonon energies were 37% too low, largely as they leave out the ions beyond the cell.", "light": "Missed. All 16 energies were too low, by 0.45 eV on average (17%; DD-r²SCAN's missed by 12% and HISS's by 11%) and by up to 1.3 in ZnO, though changes over 0.2 eV within a host all had the right sign. Ten widths in GaN were within 11% on average, but their order was unreliable.", "cross_sections": "Missed badly. 30 of 44 got a value. The 16 that release under three times their relaxation energy were off by a median factor of 10, and by up to 10⁵. The other 14 were off by a median factor of about 6,000, and by up to 10¹⁰ or more, nearly all too low, as were all 7 at attractive centres.", "barriers": "Missed. The cross-sections' own had a value for only 11, which missed by 0.02 eV on average, or as much as their size. Of the 16 classical barriers on the curves, 8 were under 0.1 eV, and the rest were 0.12 to 2.3 eV. So a high barrier or a small cross-section here doesn't show that the real capture is slow."}, "known_error": "A random sample, of 69 levels of 25 defects, was repeated in HSE06 in a cell about twice as large, at one k-point. In gaps over 2 eV the levels moved by 0.3% of the gap on average, the relaxation energies by 1.5% of their mean and the barriers by 5% of theirs. In narrower gaps those were 1.3%, 7% and 27%, the last mostly in a few cases. Cross-sections typically moved under twofold, but at worst by over 10⁵ (in Ge). By the later, fuller set of those repeats, about one in nine distances between the minima, and one in seven Huang–Rhys factors, moved by 10% or more. Searching 26 crossings in all coordinates changed their barriers by about 20% of their mean, and lowered 5 by over 0.1 eV. In a small cell, VASP's HSE06 repeated 172 sums of the two relaxation energies to 0.3% of their mean in the wider gaps, and to 0.5% in the narrower. In one more it ended in another electronic state, and was 55% higher. A barrier that rests on an extended curve is rough. Searching 47 defects again, with three times the random moves, found a state that was over 0.1 eV lower at 5 of their 154 stable charges (3%), all in oxides.", "definitions": "Q is the mass-weighted distance along the straight line from the higher charge's minimum (x = 0) to the lower's (x = 1). A charge's relaxation energy is its energy at the other's structure above its own minimum. Its phonon energy is from the cell's curvature along Q about that minimum, and its Huang–Rhys factor counts the phonons in its relaxation. A barrier on the curves is the least classical energy at which the two states meet, with the carrier at its band's edge. Tunnelling or a crossing off the line can make a real activation energy far lower, and a repulsive centre's field adds to it. Marcus's is (released − λ)²/4λ, for the mean relaxation energy λ, where the two are within twofold. A capture is inverted if it releases more than the final charge's relaxation energy. Light's energies are vertical ones, between the level and that band's edge. They're given where they lie in the gap and both charges keep the carrier on the defect, and don't show that it glows. A width is at half height, for a Gaussian. It takes one vibration along the line for all those in the cell, and so is narrower than they would give wherever soft and stiff ones both take part. A cross-section is for direct capture by many phonons alone, into one final structure, and is the coefficient over √(3kT/m), with the density-of-states mass. It leaves out capture through excited or hydrogen-like states, other vibrations, Auger capture and light, so a real one can be far larger. The carrier is taken to be in its band, though many oxides trap holes by themselves. A host's atom between the sites, with an empty site beside it, has sometimes just swung aside by about 1 Å, with its bonds whole. A small v is a vacancy.", "notes_with_values_in_HSE06_unless_they_name_another_method": ["In this host HSE06 traps a hole with no defect, about 0.24 eV from its band's edge. So a defect binds one only by as much as its level is deeper than that.", "Some of these results are doubtful; see the notes after them."], "band_gap_eV": {"HSE06": 4.21, "DD-r²SCAN": 5.54, "HISS": 5.39, "r²SCAN": 3.02}, "level_above_valence_band_eV": {"HSE06": 0.91, "DD-r²SCAN": 1.62, "HISS": 1.45, "r²SCAN": 0.15}, "distance_between_the_minima_u½Å": {"HSE06": 5.86, "DD-r²SCAN": 5.89, "HISS": 5.96, "r²SCAN": 5.84}, "longest_move_of_an_atom_Å": {"HSE06": 0.79, "DD-r²SCAN": 0.78, "HISS": 0.78, "r²SCAN": 0.8}, "part_of_each_relaxation_energy_from_ions_beyond_the_cell_eV": 0.3, "states": [{"charge": 3, "net_spin_μB": 1, "structure_in_HSE06": "One C lies between the sites, with 2 O at 1.24 Å. Of the host's other atoms, these have drawn apart: O–Ga from 1.94 to 2.72 Å.", "relaxation_is_a_rough_one_from_an_extended_curve_in": "r²SCAN", "relaxation_energy_eV": {"HSE06": 1.62, "DD-r²SCAN": 1.85, "HISS": 1.95, "r²SCAN": 1.47}, "phonon_energy_meV": {"HSE06": 32, "DD-r²SCAN": 32, "HISS": 33, "r²SCAN": 32}, "Huang_Rhys_factor": {"HSE06": 45.0, "DD-r²SCAN": 52.0, "HISS": 54.0, "r²SCAN": 41.0}}, {"charge": 2, "net_spin_μB": 0, "structure_in_HSE06": "One C lies between the sites, with 2 O at 1.26 to 1.29 Å and 1 Ga at 1.97 Å. Of the host's other atoms, these have drawn apart: Ga–O from 1.83 to 2.70 Å and Ga–O from 1.94 to 2.85 Å.", "relaxation_energy_eV": {"HSE06": 2.34, "DD-r²SCAN": 2.56, "HISS": 2.7, "r²SCAN": 2.12}, "phonon_energy_meV": {"HSE06": 45, "DD-r²SCAN": 46, "HISS": 46, "r²SCAN": 44}, "Huang_Rhys_factor": {"HSE06": 49.0, "DD-r²SCAN": 53.0, "HISS": 56.0, "r²SCAN": 45.0}}], "electron_capture": {"reaction": "C_i(+3) + e⁻ → C_i(+2)", "centre": "attractive", "energy_released_eV": {"HSE06": 3.3, "DD-r²SCAN": 3.93, "HISS": 3.94, "r²SCAN": 2.87}, "barrier_on_the_curves_eV": {"HSE06": "not found, as the level stops moving", "DD-r²SCAN": "not found, as the level stops moving", "HISS": "not found, as the level stops moving", "r²SCAN": "not found, as the level stops moving"}, "Marcus's_barrier_eV": {"HSE06": 0.22, "DD-r²SCAN": 0.34, "HISS": 0.28, "r²SCAN": 0.16}, "emitted_light_eV": {"HSE06": 0.96, "DD-r²SCAN": 1.36, "HISS": 1.24, "r²SCAN": 0.75}, "no_cross_section": "The curves give none."}, "hole_capture": {"reaction": "C_i(+2) + h⁺ → C_i(+3)", "centre": "repulsive", "energy_released_eV": {"HSE06": 0.91, "DD-r²SCAN": 1.62, "HISS": 1.45, "r²SCAN": 0.15}, "barrier_rests_on_an_extended_curve_in": "r²SCAN", "barrier_on_the_curves_eV": {"HSE06": 0.19, "DD-r²SCAN": 0.02, "HISS": 0.07, "r²SCAN": 0.52}, "Marcus's_barrier_eV": {"HSE06": 0.14, "DD-r²SCAN": 0.04, "HISS": 0.08, "r²SCAN": 0.38}, "absorbed_light_that_frees_the_carrier_eV": {"HSE06": 3.25, "DD-r²SCAN": 4.18, "HISS": 4.15, "r²SCAN": 2.27}, "doubts_on_the_cross_section": "A point charge overstates the repulsion of so heavy or weakly screened a carrier.", "direct_multiphonon_cross_section_at_300_K_cm²": {"HSE06": "under 1e-24", "DD-r²SCAN": 1e-23, "HISS": 1.7e-24, "r²SCAN": "under 1e-24"}, "in_HSE06": {"coupling_eV_per_u½Å": 0.0061, "coupling_taken_at": "C_i(+3)", "Sommerfeld_factor_at_300_K": 2.8e-09}}, "agreement_between_methods": {"the_level_lies": {"in the gap's lower half": "HSE06, DD-r²SCAN, HISS and r²SCAN"}, "the_electron's_capture_is": {"inverted": "HSE06, DD-r²SCAN, HISS and r²SCAN"}, "the_hole's_capture_is": {"not inverted": "HSE06, DD-r²SCAN, HISS and r²SCAN"}, "range_of_λ_among_the_hybrids_as_percent_of_its_mean": 16}, "atoms_in_HSE06": {"orbital_that_takes_the_carrier": "By Löwdin's projections at x = 0.43 and one k-point, which can make like atoms differ, it has 38% on C1 (mostly p), 18% on O1 (mostly p), 8% on O2 (mostly p), 6% on O4 (mostly p) and 6% on Ga1 (mostly p), and 2% on the half of the atoms that is furthest from the defect.", "bonds_and_near_distances_that_change_most_Å_from_+3_to_+2": ["O1–Ga4 2.720 → 2.112", "Ga1–O1 2.185 → 2.704", "Ga1–C1 2.473 → 1.969", "Ga3–O1 2.381 → 2.042", "O6–Ga6 2.212 → 2.058", "O4–Ga5 2.098 → 1.968"], "columns": "atom | place at x = 0, in Å from the defect's middle | move to x = 1, in Å | moments at x = 0 and 1, in μB | Bader charges likewise", "nearest_atoms": ["C1 | 0.00 0.00 0.00 | 0.23 0.74 -0.12 | 0.46 0.00 | 1.71 1.30", "O1 | 0.65 0.90 -0.55 | 0.01 0.20 -0.70 | 0.16 0.00 | -1.27 -1.34", "O2 | -1.21 -0.28 -0.02 | 0.33 0.39 -0.02 | 0.12 0.00 | -1.30 -1.30", "O3 | 1.04 -1.80 -0.95 | 0.00 -0.01 -0.01 | 0.06 0.00 | -1.30 -1.34", "Ga1 | 1.69 1.21 1.34 | -0.17 -0.06 -0.03 | 0.02 0.00 | 1.97 1.87", "Ga2 | 1.49 -1.83 0.86 | -0.01 -0.01 -0.03 | 0.04 0.00 | 1.98 1.98", "O4 | 0.10 1.21 2.25 | -0.04 0.04 0.20 | 0.02 0.00 | -1.33 -1.34", "Ga3 | 1.50 -0.47 -2.31 | -0.05 0.02 -0.02 | 0.00 0.00 | 2.04 2.06", "O5 | 2.55 -0.34 1.18 | -0.03 -0.02 0.05 | 0.01 0.00 | -1.31 -1.32", "O6 | -0.47 2.66 -2.69 | -0.05 0.09 -0.09 | 0.01 0.00 | -1.33 -1.33", "Ga4 | 1.41 2.88 -2.26 | -0.03 -0.06 0.01 | 0.00 0.00 | 2.03 2.06", "Ga5 | -0.02 2.76 3.65 | -0.03 -0.02 0.07 | 0.00 0.00 | 2.05 2.05", "Ga6 | -0.37 4.27 -4.21 | -0.01 -0.02 0.01 | 0.00 0.00 | 2.05 2.06"]}, "curves_in_HSE06": {"columns": "x | Q in u½Å | the cell's energy in eV above its own minimum, of C_i(+3) | of C_i(+2). Brackets mark a point that the curve leaves out, as one charge's electrons are changing their state there or before it, and a dash one that wasn't obtained.", "points": ["-0.65 | -3.80 | 2.600 | 4.586", "-0.49 | -2.85 | 1.407 | 3.454", "-0.33 | -1.95 | 0.618 | 2.705", "-0.21 | -1.21 | 0.223 | 2.322", "0.00 | 0.00 | 0.000 | 2.040", "0.14 | 0.84 | 0.075 | 1.965", "0.29 | 1.67 | 0.237 | 1.832", "0.43 | 2.51 | 0.407 | 1.537", "0.57 | 3.35 | 0.557 | 1.079", "0.71 | 4.18 | 0.722 | 0.568", "0.86 | 5.02 | 0.966 | 0.161", "1.00 | 5.86 | (1.325) | 0.000", "1.14 | 6.66 | (1.706) | 0.169", "1.26 | 7.36 | – | 0.608", "1.39 | 8.11 | – | 1.398", "1.52 | 8.93 | – | 2.588"]}, "repeats": {"HSE06_in_80_sites_at_one_k_point": {"note": "A relaxation energy is a rough one, from an extended curve.", "level_above_valence_band_eV": 0.94, "distance_u½Å": 5.87, "relaxation_energies_eV": [1.71, 2.36], "barriers_eV": {"electron": "not found, as the level stops moving"}}, "HSE06_in_340_sites_at_one_k_point": {"note": "A relaxation energy is a rough one, from an extended curve.", "level_above_valence_band_eV": 0.94, "distance_u½Å": 5.97, "relaxation_energies_eV": [1.7, 2.38], "barriers_eV": {"electron": "not found, as the level stops moving", "hole": 0.18}, "cross_sections_at_300_K_cm²": {"hole": "under 1e-24"}}}, "host_crystal": {"primitive_cell_Å": ["0.0000 3.0398 0.0000", "-1.3888 0.0000 5.6410", "6.1283 -1.5199 0.0022"], "supercell_matrix": [[-2, -2, -1], [-4, 1, 0], [1, -1, -2]], "nearest_image_Å": 12.6, "means_over_directions_in_r²SCAN": {"optical_permittivity": 3.78, "static_permittivity": 11.0, "mean_longitudinal_optical_phonon_meV": 80}, "masses_of_one_band_and_valley_in_HSE06": {"electron": {"density_of_states": 0.27, "harmonic_mean": 0.27}, "hole": {"density_of_states": 3.7, "harmonic_mean": 3.6}}}, "notes_on_the_results": {"notes_with_values_in_HSE06_unless_they_name_another_method": ["This C_i(+3) lies 0.96 eV above the lowest that was found at that charge, and so is metastable. The level between the two charges' lowest states is at 1.87 eV from the valence band's edge.", "C_i(+3) is never the lowest charge (a negative U), by at least 0.42 eV: +4 and +2 are equal at 2.29 eV from the valence band's edge.", "In HSE06, DD-r²SCAN, HISS and r²SCAN the level stops moving along the line before it reaches the conduction band. An excited state, which an extended curve may follow, or other motions could still take it there, so this doesn't show that electrons are captured slowly.", "In HSE06 the curves leave out one or more points at or between the minima, from where the energy or slope breaks from their trend, so barriers beyond that are less sure.", "In HSE06, DD-r²SCAN, HISS and r²SCAN an atom moves by over 0.6 Å, so one straight vibration describes the change only roughly."]}, "run_times": ["HSE06 relaxation and search for lower electronic states in our DFT code, 4 runs (171 atoms): 29 to 33 s each on one H200.", "HSE06 in our DFT code: both charges' relaxations, the points of both curves, and the searches for lower electronic states, 3 runs (81 to 341 atoms): 137 to 655 s each on one H200.", "HSE06 relaxation of the perfect supercell, and band edges in the primitive cell, in our DFT code, 3 runs (80 to 340 atoms): 13 to 27 s each on one H200.", "HSE06 electron–phonon couplings with the band edges in our DFT code, 2 runs (171 to 341 atoms): 160 to 802 s each on one H200.", "DD-r²SCAN in our DFT code: both charges' relaxations, the points of both curves, and the searches for lower electronic states (171 atoms): 302 s on one H200.", "DD-r²SCAN relaxation of the perfect supercell, and band edges in the primitive cell, in our DFT code (170 atoms): 17 s on one H200.", "HISS in our DFT code: both charges' relaxations, the points of both curves, and the searches for lower electronic states (171 atoms): 370 s on one H200.", "HISS relaxation of the perfect supercell, and band edges in the primitive cell, in our DFT code (170 atoms): 51 s on one H200.", "r²SCAN in our DFT code: both charges' relaxations, the points of both curves, and the searches for lower electronic states (171 atoms): 1,159 s on 32 vCPUs (AMD EPYC).", "r²SCAN relaxation of the perfect supercell, and band edges in the primitive cell, in our DFT code (170 atoms): 20 s on 32 vCPUs (AMD EPYC).", "HSE06 search for the two states' crossing in all coordinates, in our DFT code (171 atoms): 636 s on one H200.", "two points in the RPA on HSE06's orbitals in our DFT code, in the small cell, 2 runs (81 atoms): 113 to 184 s each on one H200."]}